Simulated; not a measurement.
{"formula": "Y6Ir2AuTe3", "space_group": "C2/m", "property": "orbital make-up of the electronic states", "method": {"name": "r²SCAN+rVV10, with Löwdin's projections of the states", "program": "our DFT code", "known_error": "In our tests on 61 crystals, our DFT code and VASP agreed within 0.05 eV on a centre and 1 point on a share nine times in ten, but another choice of orbitals often changes a share by 10 to 60% of itself, and typically moves a centre by 0.1 eV, or by 0.3 for an early metal's d and 0.7 for a metal's p."}, "notes": ["Our DFT code projects the states on free atoms' orbitals, made orthogonal by Löwdin's method, and our own script averages over energy, so counts and shares are approximate.", "A shell's centre is the mean energy of the middle 80% of its filled states, over all its element's atoms, and its marks are the means around their 10% and 90% points. Its count includes its share of the bonds, so a formally empty shell has one too.", "Energies are from the Fermi level, and states are counted down to −12 eV, or −17 for Y 4d, Te 5s and Te 5p. A shell may have gaps between its marks, so its centre is a mean and needn't be a level. Weight in a distant band can pull a mark far out, and the centre too.", "Densities of states are of both spins, and are converged to about 5%, except beside narrow peaks and in dips. Those at the Fermi level are averaged over about 0.1 eV, so beside a steep edge they take in its tail.", "The rest of the states lies in shells that aren't named, such as most elements' outer s, or in no orbital, as between the atoms. Most metals' empty p shells aren't projected on, so their neighbours' counts and shares take in part of that weight.", "The d shell of Y is wide enough to take in part of the neighbours' states, so its weight in the filled states and at the Fermi level can be too high.", "These states are calculated without spin–orbit coupling, which would split Au 5d, Ir 5d and Te 5p."], "structure": {"cell": {"a": 7.186, "b": 12.437, "c": 7.597, "beta": 108.3}, "sites": [["Y", "4i", 0.2847, 0, 0.7919], ["Y", "8j", 0.2486, 0.1772, 0.2131], ["Ir", "4g", 0, 0.3322, 0], ["Au", "2a", 0, 0, 0], ["Te", "2d", 0, 0.5, 0.5], ["Te", "4h", 0, 0.16, 0.5]], "relaxed_in": "r²SCAN+rVV10", "starting_structure": "a calculated one from the Alexandria database"}, "values": {"filled_shells": {"Y 4d": {"electrons_per_atom": 2.0, "centre_eV": -2.72, "lower_mark_eV": -6.0, "upper_mark_eV": -0.3}, "Ir 5d": {"electrons_per_atom": 8.2, "centre_eV": -2.54, "lower_mark_eV": -3.2, "upper_mark_eV": -2.0}, "Au 5d": {"electrons_per_atom": 9.6, "centre_eV": -5.28, "lower_mark_eV": -5.4, "upper_mark_eV": -4.8}, "Te 5s": {"electrons_per_atom": 1.7, "centre_eV": -11.77, "lower_mark_eV": -12.1, "upper_mark_eV": -10.7}, "Te 5p": {"electrons_per_atom": 4.6, "centre_eV": -3.34, "lower_mark_eV": -4.8, "upper_mark_eV": -1.9}}, "states_at_the_fermi_level_per_eV_per_atom": 0.45, "mean_states_per_eV_per_atom_in_ranges_from_the_fermi_level": {"−1.5 to 0 eV": 0.28, "−0.3 to 0 eV": 0.53, "0 to 0.3 eV": 0.54, "0 to 1.5 eV": 0.64}, "shares_at_the_fermi_level_percent": {"Y 4d": 66, "Te 5p": 6, "Ir 5d": 3, "Te 5s": 1, "the rest": 23}, "states_at_the_fermi_level_per_eV_per_atom_of_its_element": {"Y 4d": 0.59, "Ir 5d": 0.091, "Au 5d": 0.022, "Te 5s": 0.016, "Te 5p": 0.11}}, "ground_state": {"method": "r²SCAN+rVV10", "program": "our DFT code", "energy_above_hull_meV_per_atom": 72, "magnetic_order": "none"}, "notes_on_the_results": {"notes": ["Within 1.5 eV of the Fermi level the density of states, per eV and atom and averaged over about 0.1 eV, is highest (1.03) at +1.20 eV. Within 1.5 eV of the Fermi level it is lowest (0.045) at −1.30 eV."]}, "run_times": {"this_property": ["Our DFT code, r²SCAN+rVV10 single point with density of states (12 atoms, 180 k-points, 1,089-point k-mesh for the density of states): 61 s on 16 vCPUs (AMD EPYC)."]}}